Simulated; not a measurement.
{"material": "amorphous C₇₈H₂₂ at 1.914 g/cm³", "nominal_atomic_percent": {"C": 78.0, "H": 22.0}, "how_its_cells_were_made": "Learned potentials (NEPs) cooled 6 melts of about 118 atoms (starting temperature 4000 K) at 140 K/ps, at the stated density. Of several coolings of each, the amorphous one of lowest energy was annealed by the learned potential PET-MAD. The amorphous ones were 5 from NEP89. VASP, in r²SCAN+rVV10 without spin, then relaxed each glass's atoms at 0 K. Springs hindered gas molecules from forming while it was hot. The density is an input. So fast a quench leaves far more dangling bonds than a real film has, and the composition may really crystallise or unmix.", "remarks": ["Some of these results are doubtful; see the notes after them."], "cell": "Number 2 of 5. One cell's values scatter about the glass's.", "atoms_in_the_cell": {"C": 92, "H": 26}, "structure": {"method": "A learned potential's quench, last relaxed in r²SCAN+rVV10 by our DFT code.", "cubic_cell_side_angstrom": 9.938, "positions_angstrom": {"C": [[7.53, 4.85, 1.15], [4.67, 0.73, 2.54], [0.91, 7.78, 0.74], [1.05, 3.04, 4.44], [7.5, 4.25, 2.39], [8.64, 6.55, 4.02], [4.01, 8.37, 8.63], [6.31, 7.09, 1.22], [2.67, 7.02, 3.97], [4.26, 4.83, 9.88], [8.67, 4.62, 0.41], [1.79, 0.16, 7.52], [7.51, 3.02, 4.83], [6.09, 9.55, 0.78], [7.03, 8.15, 9.05], [3.47, 7.48, 5.18], [6.28, 4.16, 3.08], [0.52, 8.78, 1.72], [3.14, 3.93, 9.68], [5.78, 3.88, 6.72], [0.87, 4.1, 6.62], [8.68, 5.44, 6.74], [2.63, 3.7, 8.31], [1.27, 3.58, 3.1], [9.35, 7.15, 3.05], [1.9, 9.72, 9.02], [0.38, 9.69, 7.12], [6.64, 2.97, 8.74], [4.18, 9.13, 7.49], [0.99, 4.16, 0.37], [1.56, 6.17, 4.45], [4.04, 3.87, 4.74], [7.65, 2.06, 5.84], [6.06, 7.35, 2.53], [6.35, 5.64, 0.71], [5.58, 9.74, 2.03], [6.4, 3.77, 4.41], [6.17, 8.02, 6.24], [0.21, 8.35, 6.85], [8.19, 4.53, 7.77], [2.51, 8.22, 6.05], [2.33, 7.74, 0.4], [4.8, 3.36, 7.53], [1.22, 7.62, 6.24], [8.05, 9.05, 8.59], [5.32, 2.71, 8.7], [3.82, 3.99, 3.18], [3.09, 3.68, 5.79], [1.28, 3.94, 7.95], [0.46, 4.24, 8.99], [6.43, 9.07, 4.15], [6.61, 6.97, 6.99], [4.84, 7.15, 8.79], [3.72, 1.17, 3.15], [8.63, 2.97, 4.09], [7.01, 3.84, 7.64], [7.83, 7.06, 5.04], [9.5, 9.56, 3.81], [3.48, 3.56, 7.18], [0.04, 5.28, 6.26], [1.2, 0.5, 9.93], [1.68, 3.57, 5.57], [0.03, 7.15, 9.91], [5.09, 4.88, 1.07], [6.55, 8.27, 0.44], [9.13, 0.56, 6.91], [6.91, 8.12, 5.06], [8.99, 1.59, 5.95], [5.38, 3.98, 5.32], [9.92, 0.93, 3.56], [2.51, 3.88, 2.42], [0.93, 6.34, 5.63], [9.01, 4.48, 8.99], [0.82, 0.16, 1.36], [2.85, 9.3, 6.84], [5.97, 8.69, 2.94], [0.02, 3.94, 2.45], [6.51, 1.36, 6.23], [5.41, 9.22, 6.66], [9.72, 8.53, 2.88], [6.59, 0.23, 6.95], [7.73, 6.4, 6.3], [2.74, 8.55, 9.34], [2.28, 3.95, 0.89], [9.73, 2.11, 4.6], [9.85, 4.36, 1.17], [5.0, 4.34, 2.43], [7.9, 9.89, 7.51], [0.49, 1.16, 2.27], [6.26, 7.27, 8.36], [8.69, 3.72, 2.97], [4.13, 5.99, 9.03]], "H": [[3.08, 6.09, 8.75], [6.32, 0.17, 4.44], [6.04, 0.36, 9.93], [8.91, 7.2, 0.2], [8.78, 5.48, 4.1], [2.98, 7.03, 0.9], [0.67, 2.13, 1.87], [2.85, 1.55, 3.64], [9.83, 6.49, 2.35], [6.02, 6.58, 3.29], [0.77, 1.44, 9.57], [8.97, 9.13, 9.15], [4.74, 2.09, 9.38], [9.16, 7.94, 6.82], [1.96, 1.24, 7.4], [7.35, 2.62, 9.47], [0.34, 6.59, 9.04], [5.57, 1.64, 5.77], [1.25, 5.38, 3.8], [4.27, 8.12, 4.84], [2.29, 7.9, 3.43], [9.01, 9.32, 4.74], [3.91, 6.62, 5.69], [5.01, 9.66, 5.74], [6.43, 5.66, 9.57], [3.29, 6.47, 3.27]]}}, "density": {"method": "It's an input.", "g_per_cm3": 1.91}, "pressure": {"method": "The static pressure at that density, in r²SCAN+rVV10 by our DFT code.", "known_error": "It was within 1.5 GPa of VASP's in 19 films. It depends on the quench, and isn't a prediction of a deposited film's stress.", "gpa": 4.9}, "thermal_conductivity": {"method": "Calculated by the harmonic theory of Allen and Feldman, in r²SCAN+rVV10 without spin, by our plane-wave PAW DFT code. That relaxed the cell's atoms again at its volume, to 0.003 eV/Å, and found its force constants by perturbation theory, at 500 eV and the k-point (¼, ¼, ¼). They were interpolated to 4×4×4 wavevectors. The long-ranged forces of the Born charges are left out in this cell, where the filled and empty levels at that k-point, which may be a defect's, lie within 0.5 eV, and the levels there are smeared by 0.05 eV. A mode's diffusivity sums its couplings to the others by the heat flux, and we gave that sum's delta function a Gaussian's standard deviation of 2.5 meV, which is four spacings of the lower half of the modes. The modes have Bose–Einstein statistics, and the structure is frozen at every temperature. Anharmonicity, the long free paths of sound waves, any electrons' heat and a film's interfaces are left out.", "known_error": "It failed its check, and can read far too low. For 17 films of silicon nitride, silicon and carbon at room temperature, it gave a median 0.7 of the measured value, and 0.4 to 1.0 for eight in ten. It told them apart no better than one constant does. Hydrogenated silicon came out at a third of the measured value, and a bulk diamond-like carbon at under a tenth. Three carbon films read 0.8 to 1.5 at room temperature, and 0.4 to 0.9 at 100 K.", "at_300_k_w_per_m_k": 1.25, "along_x_y_and_z_at_300_k_w_per_m_k": [1.58, 0.667, 1.49], "by_temperature_w_per_m_k": {"100 K": 0.372, "150 K": 0.619, "200 K": 0.855, "250 K": 1.07, "300 K": 1.25, "400 K": 1.52, "500 K": 1.7, "600 K": 1.83}}, "notes_on_the_results": {"remarks": ["1 of the 6 melts ended with crystallites or stacked layers, and is left out.", "The cells together hold free molecules, which a real film might lose: 1 C2H4."]}, "run_times": ["r²SCAN+rVV10 relaxation, perturbation theory and Allen–Feldman sums in our DFT code (118 atoms): 452 s on 16 vCPUs (AMD EPYC)."]}